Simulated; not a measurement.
{"material": "Li(110) on WSi₂(001) (molybdenum disilicide structure)", "family": "metal films on ceramics with which they would react", "design": {"metal": "Li(110)", "substrate": "WSi2(001)"}, "interface": "Li(110) on WSi₂(001) (molybdenum disilicide structure)", "metal_structure": "bcc", "model": "A clean film on a clean face, at 0 K. It is strained to a common cell with at least six of its atoms to a layer, and never to a smaller one or a multiple of that, even where the two lattices match, so it usually meets the face at many different sites. The work of adhesion is the work to part them, or twice the metal's surface energy if that is less. The contact angle follows from it by the Young–Dupré equation.", "method": "r²SCAN+rVV10 with PAW at 450 eV, in the DFT code. The learned potential PET-MAD searched for the face's reconstruction and the film's placing, and DFT relaxed the lowest that it found, with the ceramic's lower half held and the film's outer layers rigid. There is no dipole correction. Each material's crystal and surface energy, and an insulator's band edges, were calculated once beforehand, and aren't among this design's timed runs.", "check_against_measurements": {"summary": "This method failed its check. On 45 pairs that would react, changes in the work of adhesion were 1.3 J/m² from those of liquid drops, mostly read at second hand, where 0.45 was allowed and predicting none gives 0.94. Under half of the large changes had the right sign. The drops' works were divided by 0.78, for temperature. A real drop lies on the products of its reaction, while this film lies on the unreacted crystal. The angle was not scored, and the height and any barrier are unchecked.", "properties": {}}, "caution": "Some of these results are doubtful; see the notes after them.", "work_of_adhesion_J_per_m2": 1.1, "work_to_part_J_per_m2": 2.33, "work_to_part_before_sides_relax_J_per_m2": 2.61, "work_to_part_by_PET_MAD_J_per_m2": 1.97, "given_back_as_sides_relax_J_per_m2": {"film": 0.2, "ceramic": 0.08}, "contact_angle_degrees": 0, "metal_surface_energy_J_per_m2": 0.55, "ceramic_surface_energy_mean_of_both_faces_J_per_m2": 2.97, "first_layer_above_highest_ceramic_atom_angstrom": 1.71, "first_layer_to_nearest_ceramic_atom": {"Li–Si": {"least_angstrom": 2.44, "mean_angstrom": 2.54, "film_atoms": 12, "film_atoms_near_the_least": 12, "near_means_within_angstrom": 0.35}, "Li–W": {"least_angstrom": 2.99, "mean_angstrom": 3.15, "film_atoms": 12, "film_atoms_near_the_least": 8, "near_means_within_angstrom": 0.35}}, "in_the_top_angstrom_of_a_cell_of_the_bare_face": "1 Si", "area_angstrom2": 102.7, "film_principal_strains": [0.0132, -0.0097], "angle_as_laid_between_film_shortest_in_plane_bond_and_face_shortest_repeat_degrees": 26.6, "k_mesh": [3, 2, 1], "crystals": ["WSi₂ is indexed in I4/mmm, with a = 3.205 Å, c = 7.796 Å, as DFT relaxed it. It started from the Crystallography Open Database's entry 1532195, which PET-MAD relaxed first."], "structure_relaxed_by_PET_MAD": {"cell_angstrom": [[-6.411, 6.411, 0.0], [-9.616, -6.411, 0.0], [0.0, 0.0, 30.574]], "elements": ["Si", "Si", "Si", "Si", "Si", "Si", "Si", "Si", "Si", "Si", "W", "W", "W", "W", "W", "W", "W", "W", "W", "W", "Si", "Si", "Si", "Si", "Si", "Si", "Si", "Si", "Si", "Si", "Si", "Si", "Si", "Si", "Si", "Si", "Si", "Si", "Si", "Si", "W", "W", "W", "W", "W", "W", "W", "W", "W", "W", "Si", "Si", "Si", "Si", "Si", "Si", "Si", "Si", "Si", "Si", "Si", "Si", "Si", "Si", "Si", "Si", "Si", "Si", "Si", "Si", "W", "W", "W", "W", "W", "W", "W", "W", "W", "W", "Si", "Si", "Si", "Si", "Si", "Si", "Si", "Si", "Si", "Si", "Li", "Li", "Li", "Li", "Li", "Li", "Li", "Li", "Li", "Li", "Li", "Li", "Li", "Li", "Li", "Li", "Li", "Li", "Li", "Li", "Li", "Li", "Li", "Li", "Li", "Li", "Li", "Li", "Li", "Li", "Li", "Li", "Li", "Li", "Li", "Li", "Li", "Li", "Li", "Li", "Li", "Li", "Li", "Li", "Li", "Li", "Li", "Li"], "positions_angstrom": [[-11.219, 1.603, 5.5], [-8.014, -1.603, 5.5], [-8.014, 1.603, 5.5], [-8.014, 4.808, 5.5], [-4.808, -1.603, 5.5], [-4.808, 1.603, 5.5], [-4.808, 4.808, 5.5], [-1.603, 1.603, 5.5], [-11.219, -1.603, 5.5], [-8.014, -4.808, 5.5], [-12.822, 0.0, 6.761], [-9.616, -3.205, 6.761], [-9.616, 0.0, 6.761], [-9.616, 3.206, 6.761], [-6.411, -3.205, 6.761], [-6.411, 0.0, 6.761], [-6.411, 3.206, 6.761], [-3.206, 0.0, 6.761], [-3.206, 3.206, 6.761], [-0.0, 0.0, 6.761], [-11.219, 1.603, 8.028], [-8.014, -1.603, 8.028], [-8.014, 1.603, 8.028], [-8.014, 4.808, 8.028], [-4.808, -1.603, 8.028], [-4.808, 1.603, 8.028], [-4.808, 4.808, 8.028], [-1.603, 1.603, 8.028], [-11.219, -1.603, 8.028], [-8.014, -4.808, 8.028], [-12.822, 0.0, 9.328], [-9.616, -3.205, 9.328], [-9.616, 0.0, 9.328], [-9.616, 3.206, 9.328], [-6.411, -3.205, 9.328], [-6.411, 0.0, 9.328], [-6.411, 3.206, 9.328], [-3.205, 0.0, 9.328], [-3.205, 3.206, 9.328], [-0.0, 0.0, 9.328], [-11.219, 1.603, 10.631], [-8.014, -1.603, 10.631], [-8.014, 1.603, 10.631], [-8.014, 4.808, 10.631], [-4.808, -1.603, 10.631], [-4.808, 1.603, 10.631], [-4.808, 4.808, 10.631], [-1.603, 1.603, 10.631], [-11.219, -1.603, 10.631], [-8.014, -4.808, 10.631], [-12.82, -0.001, 11.94], [-9.615, -3.207, 11.92], [-9.616, -0.0, 11.926], [-9.615, 3.207, 11.914], [-6.411, -3.206, 11.931], [-6.409, 0.002, 11.935], [-6.406, 3.207, 11.919], [-3.205, 0.001, 11.939], [-3.202, 3.205, 11.936], [0.004, -0.0, 11.935], [-11.234, 1.592, 13.261], [-8.001, -1.599, 13.26], [-8.001, 1.586, 13.246], [-8.016, 4.833, 13.257], [-4.816, -1.584, 13.264], [-4.796, 1.587, 13.274], [-4.794, 4.82, 13.275], [-1.609, 1.589, 13.271], [-11.229, -1.586, 13.267], [-8.004, -4.835, 13.273], [-12.818, 0.001, 14.572], [-9.612, -3.207, 14.475], [-9.607, 0.01, 14.495], [-9.609, 3.21, 14.456], [-6.417, -3.208, 14.514], [-6.422, -0.005, 14.543], [-6.415, 3.206, 14.471], [-3.201, 0.002, 14.564], [-3.196, 3.206, 14.526], [-0.002, -0.006, 14.534], [-11.128, 1.685, 15.824], [-8.107, -1.617, 15.848], [-8.066, 1.71, 15.83], [-7.989, 4.705, 15.84], [-4.773, -1.693, 15.812], [-4.9, 1.652, 15.834], [-4.841, 4.715, 15.843], [-1.532, 1.647, 15.849], [-11.116, -1.657, 15.833], [-8.057, -4.716, 15.846], [-1.871, -0.077, 17.715], [-3.272, 2.464, 17.539], [-4.631, -0.062, 17.635], [-6.453, -2.497, 17.54], [-6.388, 3.25, 17.488], [-7.296, 0.189, 17.607], [-10.062, 0.022, 17.502], [-9.664, -3.258, 17.497], [-9.636, 3.29, 17.481], [-12.754, 1.354, 17.652], [-12.736, -1.352, 17.663], [-15.22, -0.003, 17.574], [-0.014, -0.065, 20.328], [-2.109, 2.002, 20.125], [-3.583, -0.66, 20.269], [-4.893, -3.352, 20.103], [-4.4, 4.204, 20.117], [-5.622, 1.515, 20.064], [-7.042, -1.212, 20.212], [-8.178, -3.98, 20.038], [-7.809, 3.835, 20.072], [-9.013, 1.127, 20.123], [-10.436, -1.683, 20.059], [-12.546, 0.335, 20.313], [-1.771, -0.358, 22.618], [-3.908, 1.779, 22.618], [-5.244, -0.892, 22.618], [-6.579, -3.564, 22.618], [-6.045, 3.916, 22.618], [-7.381, 1.244, 22.618], [-8.716, -1.427, 22.618], [-10.052, -4.098, 22.618], [-9.518, 3.382, 22.618], [-10.853, 0.71, 22.618], [-12.189, -1.961, 22.618], [-14.326, 0.176, 22.618], [-0.035, -0.091, 25.074], [-2.172, 2.046, 25.074], [-3.507, -0.625, 25.074], [-4.843, -3.296, 25.074], [-4.309, 4.183, 25.074], [-5.644, 1.512, 25.074], [-6.98, -1.16, 25.074], [-8.316, -3.831, 25.074], [-7.781, 3.649, 25.074], [-9.117, 0.977, 25.074], [-10.452, -1.694, 25.074], [-12.589, 0.443, 25.074]]}, "structure_relaxed_by_DFT": {"cell_angstrom": [[-6.411, 6.411, 0.0], [-9.616, -6.411, 0.0], [0.0, 0.0, 30.574]], "elements": ["Si", "Si", "Si", "Si", "Si", "Si", "Si", "Si", "Si", "Si", "W", "W", "W", "W", "W", "W", "W", "W", "W", "W", "Si", "Si", "Si", "Si", "Si", "Si", "Si", "Si", "Si", "Si", "Si", "Si", "Si", "Si", "Si", "Si", "Si", "Si", "Si", "Si", "W", "W", "W", "W", "W", "W", "W", "W", "W", "W", "Si", "Si", "Si", "Si", "Si", "Si", "Si", "Si", "Si", "Si", "Si", "Si", "Si", "Si", "Si", "Si", "Si", "Si", "Si", "Si", "W", "W", "W", "W", "W", "W", "W", "W", "W", "W", "Si", "Si", "Si", "Si", "Si", "Si", "Si", "Si", "Si", "Si", "Li", "Li", "Li", "Li", "Li", "Li", "Li", "Li", "Li", "Li", "Li", "Li", "Li", "Li", "Li", "Li", "Li", "Li", "Li", "Li", "Li", "Li", "Li", "Li", "Li", "Li", "Li", "Li", "Li", "Li", "Li", "Li", "Li", "Li", "Li", "Li", "Li", "Li", "Li", "Li", "Li", "Li", "Li", "Li", "Li", "Li", "Li", "Li"], "positions_angstrom": [[-11.219, 1.603, 5.5], [-8.014, -1.603, 5.5], [-8.014, 1.603, 5.5], [-8.014, 4.808, 5.5], [-4.808, -1.603, 5.5], [-4.808, 1.603, 5.5], [-4.808, 4.808, 5.5], [-1.603, 1.603, 5.5], [-11.219, -1.603, 5.5], [-8.014, -4.808, 5.5], [-12.822, 0.0, 6.761], [-9.616, -3.205, 6.761], [-9.616, 0.0, 6.761], [-9.616, 3.206, 6.761], [-6.411, -3.205, 6.761], [-6.411, 0.0, 6.761], [-6.411, 3.206, 6.761], [-3.206, 0.0, 6.761], [-3.206, 3.206, 6.761], [-0.0, 0.0, 6.761], [-11.219, 1.603, 8.028], [-8.014, -1.603, 8.028], [-8.014, 1.603, 8.028], [-8.014, 4.808, 8.028], [-4.808, -1.603, 8.028], [-4.808, 1.603, 8.028], [-4.808, 4.808, 8.028], [-1.603, 1.603, 8.028], [-11.219, -1.603, 8.028], [-8.014, -4.808, 8.028], [-12.822, 0.0, 9.328], [-9.616, -3.205, 9.328], [-9.616, 0.0, 9.328], [-9.616, 3.206, 9.328], [-6.411, -3.205, 9.328], [-6.411, 0.0, 9.328], [-6.411, 3.206, 9.328], [-3.205, 0.0, 9.328], [-3.205, 3.206, 9.328], [0.0, 0.0, 9.328], [-11.219, 1.603, 10.631], [-8.014, -1.603, 10.631], [-8.014, 1.603, 10.631], [-8.014, 4.808, 10.631], [-4.808, -1.603, 10.631], [-4.808, 1.603, 10.631], [-4.808, 4.808, 10.631], [-1.603, 1.603, 10.631], [-11.219, -1.603, 10.631], [-8.014, -4.808, 10.631], [-12.821, -0.001, 11.954], [-9.617, -3.205, 11.931], [-9.618, 0.002, 11.938], [-9.617, 3.204, 11.925], [-6.414, -3.205, 11.942], [-6.413, 0.004, 11.946], [-6.409, 3.208, 11.932], [-3.206, 0.0, 11.95], [-3.205, 3.204, 11.948], [0.003, -0.002, 11.946], [-11.236, 1.602, 13.258], [-8.013, -1.598, 13.254], [-8.006, 1.592, 13.245], [-8.017, 4.83, 13.253], [-4.819, -1.582, 13.255], [-4.802, 1.59, 13.267], [-4.795, 4.814, 13.269], [-1.604, 1.59, 13.263], [-11.226, -1.585, 13.263], [-8.01, -4.834, 13.265], [-12.819, 0.002, 14.579], [-9.614, -3.209, 14.482], [-9.612, 0.019, 14.501], [-9.612, 3.22, 14.461], [-6.424, -3.206, 14.518], [-6.428, -0.01, 14.543], [-6.417, 3.204, 14.478], [-3.202, 0.006, 14.57], [-3.193, 3.201, 14.531], [-0.002, -0.013, 14.54], [-11.143, 1.72, 15.82], [-8.144, -1.605, 15.84], [-8.09, 1.729, 15.836], [-7.984, 4.702, 15.841], [-4.772, -1.683, 15.792], [-4.927, 1.637, 15.822], [-4.824, 4.694, 15.832], [-1.517, 1.626, 15.836], [-11.118, -1.666, 15.828], [-8.055, -4.705, 15.836], [-1.89, -0.1, 17.71], [-3.273, 2.456, 17.487], [-4.608, -0.072, 17.636], [-6.454, -2.48, 17.488], [-6.379, 3.238, 17.472], [-7.264, 0.207, 17.56], [-10.065, 0.045, 17.457], [-9.671, -3.255, 17.482], [-9.636, 3.306, 17.48], [-12.761, 1.35, 17.642], [-12.717, -1.351, 17.662], [-15.238, -0.008, 17.516], [-0.03, -0.07, 20.307], [-2.135, 1.99, 20.091], [-3.575, -0.704, 20.253], [-4.9, -3.348, 20.07], [-4.416, 4.219, 20.083], [-5.587, 1.504, 20.052], [-7.055, -1.225, 20.172], [-8.196, -4.001, 20.014], [-7.791, 3.802, 20.057], [-9.027, 1.117, 20.121], [-10.448, -1.706, 20.029], [-12.514, 0.344, 20.298], [-1.769, -0.358, 22.569], [-3.906, 1.779, 22.569], [-5.242, -0.893, 22.569], [-6.577, -3.564, 22.569], [-6.043, 3.916, 22.569], [-7.379, 1.244, 22.569], [-8.714, -1.427, 22.569], [-10.05, -4.098, 22.569], [-9.516, 3.381, 22.569], [-10.851, 0.71, 22.569], [-12.187, -1.961, 22.569], [-14.324, 0.176, 22.569], [-0.033, -0.091, 25.026], [-2.17, 2.046, 25.026], [-3.505, -0.626, 25.026], [-4.841, -3.297, 25.026], [-4.307, 4.183, 25.026], [-5.642, 1.512, 25.026], [-6.978, -1.16, 25.026], [-8.314, -3.831, 25.026], [-7.779, 3.648, 25.026], [-9.115, 0.977, 25.026], [-10.45, -1.694, 25.026], [-12.588, 0.443, 25.026]]}, "work_of_adhesion_is_capped": "The calculated work to part is larger than the metal's own work of cohesion, so the work of adhesion is the latter. The work to part is the interface's, and a margin of under about 0.1 J/m² doesn't settle which would break first.", "notes_on_the_results": {"warnings": ["The first layer's atoms have moved sideways against one another by 1.0 Å in rms, so that layer has turned or rearranged under the rest of the film, and the results are for that structure. In PET-MAD this placing takes 1.97 J/m² to part, against a median of 1.96 for all 16.", "By PET-MAD's energies of known phases, these two would react, by 0.14 eV an atom. This is their contact before any new phase has grown."]}, "run_times": ["search of a film's placings with PET-MAD (138 atoms): 163 s on 16 vCPUs (AMD EPYC).", "r²SCAN+rVV10 relaxation of a slab, 5 runs (48 to 138 atoms): 35 to 342 s each on 16 vCPUs (Intel Xeon)."]}